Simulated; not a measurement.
{"formula": "TiPdPtGa", "space_group": "F-43m", "property": "relaxed structure and formation energy", "method": {"name": "r²SCAN", "program": "dft", "known_error": "On alloys and other crystals with few anions or none in our tests, it missed measured formation enthalpies by 0.05 eV per atom and volumes by 1.5% on average. Its competing phases and elements may have used any of our builds. Put on one zero, their energies agreed within 0.13 meV per atom in nine of ten, but about one magnetic run in fifty ended in another state."}, "notes": ["A learned potential took the relaxation's first steps, and DFT finished it. No distortion of lower symmetry was looked for, except any that an order of spins or orbitals brings, so the crystal may be unstable against one.", "The values with spin–orbit coupling rest on a further run, with no atom moved. All the others leave it out.", "The hull is built from a list of measured and predicted phases of these elements, in the same method. Most of those were relaxed by a learned potential and then loosely by DFT, which in a few left the potential's cell as it was.", "In our tests the cohesive energies of 22 transition metals missed by 0.4 eV per atom on average, and a compound carries its elements' errors in proportion.", "The states at the Fermi level are averaged over about 0.1 eV.", "Our list of phases has no other structure of this formula, so none was compared."], "structure": {"cell": {"a": 6.222}, "sites": [["Ti", "4a", 0, 0, 0], ["Pd", "4c", 0.25, 0.25, 0.25], ["Pt", "4d", 0.75, 0.75, 0.75], ["Ga", "4b", 0.5, 0.5, 0.5]], "relaxed_in": "r²SCAN", "before_relaxation": {"source": "a calculated one from the Alexandria database", "space_group": "F-43m", "cell": {"a": 6.27}, "sites": [["Ti", "4a", 0, 0, 0], ["Pd", "4c", 0.25, 0.25, 0.25], ["Pt", "4d", 0.75, 0.75, 0.75], ["Ga", "4b", 0.5, 0.5, 0.5]]}}, "values": {"formation_energy_eV_per_atom": -0.781, "energy_above_hull_meV_per_atom": 53, "cohesive_energy_eV_per_atom": 5.11, "band_gap_eV": 0.0, "states_at_fermi_level_per_eV_per_atom": 0.73, "unenhanced_sommerfeld_coefficient_mJ_per_K2_per_mol_of_atoms": 1.71, "density_g_per_cm3": 11.55, "volume_Å3_per_atom": 15.06, "magnetic_order": "none", "formation_energy_with_spin_orbit_eV_per_atom": -0.772, "band_gap_with_spin_orbit_eV": 0.0, "states_at_fermi_level_with_spin_orbit_per_eV_per_atom": 0.71, "dimensions_of_bonding": 3, "is_polar": false, "nearest_neighbours_Å": {"Pd–Ga": 2.69, "Ti–Pd": 2.69, "Ti–Pt": 2.69}, "neighbours": {"Ti": "4 Pd at 2.69 Å, 4 Pt at 2.69 Å and 6 Ga at 3.11 Å", "Pd": "4 Ti at 2.69 Å, 4 Ga at 2.69 Å and 6 Pt at 3.11 Å", "Pt": "4 Ti at 2.69 Å, 4 Ga at 2.69 Å and 6 Pd at 3.11 Å", "Ga": "4 Pd at 2.69 Å, 4 Pt at 2.69 Å and 6 Ti at 3.11 Å"}, "lowest_mixture_of_other_formulas": [{"formula": "Pd2Ga", "space_group": "Pnma", "share_of_atoms": 0.375, "formation_energy_eV_per_atom": -0.645, "structure_is_from": "the Materials Project"}, {"formula": "TiPtGa", "space_group": "P-62c", "share_of_atoms": 0.375, "formation_energy_eV_per_atom": -0.909, "structure_is_by_analogy": true}, {"formula": "TiPt", "space_group": "P2_1/m", "share_of_atoms": 0.25, "formation_energy_eV_per_atom": -1.005, "structure_is_by_analogy": true}], "energy_above_that_mixture_meV_per_atom": 53}, "notes_on_the_results": {"notes": ["The formation energy is relative to ω-Ti (lower in r²SCAN than its usual form), fcc Pd (ferromagnetic in r²SCAN, unlike the real metal; the moments lower that metal by about 10 meV per Pd atom), fcc Pt and α-Ga.", "No lower state came from starting with parallel or opposed spins."]}, "run_times": {"relaxation_and_ground_state": ["The learned potential PET-MAD, first guess at the structure, which DFT may not use (4 atoms): 14 s on 4 vCPUs (AMD EPYC).", "r²SCAN single point, 7 runs: from 6 s (4 atoms, 8×8×8 k-mesh, light settings) to 26 s (8 atoms, 256 k-points, spin-polarised, light settings) on 4 vCPUs (Intel Xeon), summing to 99 s.", "r²SCAN relaxation, 2 runs (4 atoms): 15 s (9×9×9 k-mesh, 5 steps) and 32 s (15×15×15 k-mesh, 4 steps) on 4 vCPUs (Intel Xeon).", "r²SCAN single point with band energies (4 atoms, 9×9×9 k-mesh, bands at 132 k-points): 21 s on 4 vCPUs (Intel Xeon).", "r²SCAN single point with density of states (4 atoms, 13×13×13 k-mesh): 24 s on 4 vCPUs (Intel Xeon).", "r²SCAN+SOC single point with density of states (4 atoms, 13×13×13 k-mesh): 10 s on 16 vCPUs (Intel Xeon).", "Together these used 16 vCPU-minutes."]}}